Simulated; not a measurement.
{"formula": "Ti5CO2N2", "space_group": "R-3m", "property": "band gap", "method": {"name": "HSE06, without phonons or spin–orbit coupling", "program": "dft", "known_error": "In our tests HSE06 closed several narrow gaps, of up to 0.3 eV, and an optical one of 0.75 eV. A zero can also be false where the real crystal has a lower symmetry."}, "notes": ["The calculation keeps the crystal's symmetry, so it could miss a gap that needs orbitals or charges to order, or atoms to pair."], "caution": "The crystal's structure or ground state is in some doubt; see the notes after the results.", "structure": {"cell": {"a": 3.004, "c": 37.45}, "sites": [["Ti", "3a", 0, 0, 0], ["Ti", "6c", 0, 0, 0.1974], ["Ti", "6c", 0, 0, 0.3965], ["C", "3b", 0, 0, 0.5], ["O", "6c", 0, 0, 0.0984], ["N", "6c", 0, 0, 0.3003]], "relaxed_in": "r²SCAN", "starting_structure": "a calculated one, made by putting other elements into a structure from the Materials Project or the Crystallography Open Database and relaxing it with the learned potential PET-OMat"}, "values": {"band_gap_eV": 0.0}, "ground_state": {"method": "r²SCAN", "program": "dft", "energy_above_hull_meV_per_atom": 45, "band_gap_eV": 0.0, "magnetic_order": "none", "kind_of_order_is_decided_in_this_method": false}, "notes_on_the_results": {"notes": ["The remaining notes are on the crystal's structure and ground state.", "The magnetic order is undecided, since the lowest states are too close to rank with confidence."]}, "run_times": {"this_property": ["HSE06 single point with band energies (10 atoms, 196 k-points, bands at 11 k-points): 26 s on 16 vCPUs (AMD EPYC).", "HSE06 single point (10 atoms, 196 k-points): 11 s on 16 vCPUs (AMD EPYC).", "Together these used 9.9 vCPU-minutes."]}}